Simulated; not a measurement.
{"formula": "ScVTe2O8", "space_group": "P2_1/c", "property": "point defect", "of": {"defect": "Sc vacancy"}, "method": {"name": "r²SCAN+rVV10 supercell at one k-point, searched from several starting structures in PBEsol, corrected for its size, and set against HSE06's band edges", "program": "VASP 6.6.1, with our DFT code for the band edges and the permittivity, and pydefect 0.10.1 for the correction"}, "notes": ["Charges from +3 to −3 were calculated, in a supercell of 96 atoms whose images lie 9.3 Å apart. There, at one mean-value k-point, away from Γ, VASP relaxed 62 defect structures with PBEsol, and then, with r²SCAN+rVV10, the best at each charge that the defect held. A relaxation stops, often at its first step in the second functional, once it is predicted to gain under 4 meV more in the first or 8 meV in the second, and that gain is counted. One that runs out of steps may have up to 50 meV left. The size correction (after Kumagai and Oba) uses a static permittivity of 14 to 26 by axis.", "Each charge's spin was chosen at a k-point that splits degenerate levels, and in PBEsol unless another came close there, so a higher one may be the true one. Only the nearest neighbours are listed, so longer bonds may be left out.", "The remaining notes are on the crystal's structure and ground state.", "In our tests on thirteen oxides of pentavalent V, the gap in r²SCAN was from 13% narrower than the measured one to 30% wider, and more often wider."], "caution": "Some of these results are doubtful; see the notes after them.", "structure": {"cell": {"a": 7.786, "b": 5.072, "c": 17.851, "beta": 112.03}, "sites": [["Sc", "4e", 0.0205, 0.2278, 0.1745], ["V", "4e", 0.2891, 0.2091, 0.4273], ["Te", "4e", 0.2059, 0.6551, 0.0663], ["Te", "4e", 0.3505, 0.7389, 0.2798], ["O", "4e", 0.0309, 0.0986, 0.5708], ["O", "4e", 0.1043, 0.0877, 0.904], ["O", "4e", 0.1152, 0.5641, 0.2521], ["O", "4e", 0.2426, 0.5656, 0.8614], ["O", "4e", 0.2621, 0.0359, 0.2156], ["O", "4e", 0.3424, 0.0926, 0.5295], ["O", "4e", 0.3633, 0.5705, 0.1763], ["O", "4e", 0.46, 0.1262, 0.919]], "relaxed_in": "r²SCAN+rVV10", "starting_structure": "a calculated one from the Materials Project"}, "values": {"stable_charges": null, "transition_levels": null, "formation_energy_with_fermi_level_at_valence_band_top_eV": null, "formation_energy_with_fermi_level_in_mid_gap_eV": null}, "ground_state": {"method": "r²SCAN+rVV10", "program": "our DFT code", "energy_above_hull_meV_per_atom": 0, "magnetic_order": "none"}, "notes_on_the_results": {"notes": ["The band edges are HSE06's, by our DFT code, 4.0 eV apart. Aligned by the mean electrostatic potential, HSE06's valence-band top lies 0.52 eV below r²SCAN+rVV10's, and its conduction-band bottom 0.50 eV above r²SCAN+rVV10's, whose gap is 2.97 eV with the supercell's settings. These values leave out spin–orbit coupling, which hardly changes the ground state's gap. Unless it is said below, a deep level stays put while those edges move, so its depth changes by that edge's shift.", "The defect's levels aren't settled, since at a charge of +3 and +1 the whole cell rearranged. Started from the same rearrangement, the perfect supercell gains nothing that matters in PBEsol, so the rearrangement is the defect's own, and reaches too far for this cell.", "The study goes on without counting those runs of the defect, so none of the numbers below is settled. That leaves no calculated state at a charge of +3, though one there may be stable. It may lie far lower, so any formation energy below may be far too high, and any charge beyond those that were calculated is a guess. As the Fermi level rises through the gap, the defect's charge goes from +2 to +1, then −1, then −3. (+2/+1) lies 0.82 eV above the valence-band top and 3.17 eV below the conduction-band bottom. (+1/−1) lies 1.16 eV above the valence-band top and 2.83 eV below the conduction-band bottom. It takes more than one electron at once (negative U), and there the charge 0 lies 0.23 eV higher. (−1/−3) lies 2.03 eV above the valence-band top and 1.97 eV below the conduction-band bottom. It takes more than one electron at once (negative U), and there the charge −2 lies 0.22 eV higher with its hole self-trapped (and its self-interaction taken out).", "At a charge of −3, its 6 nearest O (at first 2.00 to 2.17 Å away) move about 0.15 Å outwards. At a charge of −1, one O atom nearby moves 1.0 Å away from the site, and then has 2 Te at 1.88 to 2.19 Å, while 2 other O atoms move 0.8 to 1.0 Å. At a charge of +1, with two unpaired electrons and 96% of the atoms' spin on two O, one O atom nearby moves 1.4 Å towards the site, and then has 1 O at 1.23 Å. At a charge of +2, with one unpaired electron and 63% of the atoms' spin on two O, one O atom nearby moves 1.5 Å towards the site, and then has 1 O at 1.22 Å.", "Formation energy, not settled: 3.52 eV with the Fermi level in mid-gap (2.37 eV at the valence-band top and −2.41 eV at the conduction-band bottom), under the conditions of growth that favour the defect most, with a chemical potential, counted from the element at 0 K, of −8.71 eV for Sc, in equilibrium with O₂ gas at 1000 K and 1 bar, solid TeO₂ from the Materials Project and solid V₂Te₂O₉ from the Materials Project. Under the conditions that favour it least, it costs 1.23 eV more. Where the energy is below zero, the defect would form until it had moved the Fermi level.", "At a charge of −2 the defect can capture an electron from the conduction-band bottom, which frees 2.19 eV. Its luminescence isn't settled, since its levels aren't, so these numbers are only for information. The atoms then move, by 5.4 amu^½ Å in mass-weighted distance, and give 1.19 eV to phonons, so the emission peaks at 1.00 eV. Of that relaxation, 0.29 eV is the correction for the cell's size, mostly for the ions' polarisation beyond it. The motion and its forces are only those within the cell. By the forces that set off that motion, the phonons' mean energy is 55 meV, and so the Huang–Rhys factor is 22. That makes the band 0.60 eV wide at half its height in the cold, and 0.68 eV at 300 K. The two states' parabolas cross 0.21 eV up, which is the classical barrier to capture without light. Any error in HSE06's gap passes into these energies. This capture is at the level (−2/−3), 1.81 eV above the valence-band top and 2.19 eV below the conduction-band bottom. That isn't among the levels above, since the state at a charge of −2 misses being stable by 0.22 eV where it comes nearest. In that state the hole traps itself. 71% of its orbital is on one O, with 20% on another O nearby. The first O's 2 bonds to Te, of 1.85 to 2.41 Å, lengthen by between 0.03 and 0.61 Å. The O moves 0.44 Å relative to those neighbours.", "At a charge of +3, +1 and 0 at least one starting structure didn't settle, or rearranged the whole cell, and is left out. At a charge of −1 or above, the vacancy's holes can bond the anions around it in many ways. So further starting structures brought those anions together, or moved one towards the empty site. The most promising new structures, if any, were also relaxed in r²SCAN+rVV10, and count where it finds them clearly lower. A still lower one isn't ruled out.", "These further numbers aren't settled. States at a charge of +3 and +1 aren't counted, since the whole cell rearranged. If they are counted, then by r²SCAN+rVV10's own states, at +3, +2, +1, 0, −1, −2 and −3, without the trapped one, (+3/+1) lies 1.11 eV above the valence-band top, and (+1/−1) lies 1.34 eV above the valence-band top."], "on_the_method": {"known_error": "This sort of defect wasn't checked systematically, but donors' levels deeper than 0.1 eV were 0.4 eV from measured ones on average, and anion vacancies' 0.6 eV; formation energies were 0.5 eV off for Schottky and Frenkel pairs, nearly all in halides, and a like calculation of neutral oxygen vacancies was 0.8 eV off."}}, "run_times": {"this_property": ["Our DFT code, r²SCAN single point, 2 runs (48 atoms): 14 s (18 k-points) and 27 s (70 k-points) on 16 vCPUs (AMD EPYC).", "Our DFT code, r²SCAN single point with band energies, 3 runs (48 atoms, 18 k-points): from 30 s (bands at 42 k-points) to 32 s (bands at 33 k-points) on 16 vCPUs (AMD EPYC), summing to 92 s.", "Our DFT code, HSE06 single point with band energies (48 atoms, 8 k-points, bands at 4 k-points): 4.1 min on 16 vCPUs (AMD EPYC).", "Our DFT code, r²SCAN single point with band energies (48 atoms, 32 k-points, bands at 4 k-points): 28 s on 16 vCPUs (Intel Xeon).", "Our DFT code, r²SCAN DFPT Γ-point phonons, permittivity and Born charges with their ground state (48 atoms, 18 k-points, further k-points of its own for the field's response): 5.2 min on 16 vCPUs (Intel Xeon).", "pydefect, finite-size charge corrections, 76 runs: 2 to 8 s each on 4 vCPUs (AMD EPYC), summing to 4.0 min.", "Its runs, timed or not, include those on the perfect crystal, and any on an element, but not those behind its hull of competing phases."]}}